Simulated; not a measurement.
{"material": "amorphous Zn₇₉In₁₃Mg₈ oxide", "nominal_atomic_percent": {"In": 6.3, "Mg": 3.87, "O": 51.57, "Zn": 38.26}, "how_its_cells_were_made": "The learned potential PET-MAD-S 1.6 cooled 6 melts of about 100 atoms (starting temperature 2200 to 2800 K) at 50 to 150 K/ps, with its pressure corrected to DFT's, to 45% of their starting temperature, and then to 300 K in a few ps. VASP, in r²SCAN+rVV10 without spin, then relaxed each glass's atoms and volume at 0 K. Springs kept the hot anions from pairing. So fast a quench leaves more disorder than a real glass has, and the composition may really crystallise or unmix.", "cells": 6, "density": {"method": "The volume that VASP's r²SCAN+rVV10 gave after the learned potential's quench.", "known_error": "It was 4% from the measured density (root mean square) in 45 oxide glasses and dense films.", "g_per_cm3": 5.59}, "thermal_conductivity": {"method": "Calculated by the harmonic theory of Allen and Feldman, in r²SCAN+rVV10 without spin, by our plane-wave PAW DFT code. That relaxed each cell's atoms again at its volume, to 0.003 eV/Å, and found its force constants by perturbation theory, at 500 eV and Γ. They were interpolated to 4×4×4 wavevectors, with the long-ranged forces of the Born charges. A mode's diffusivity sums its couplings to the others by the heat flux, and we gave that sum's delta function a Gaussian's standard deviation of 0.92 to 1 meV, which is four spacings of the lower half of the modes. The modes have Bose–Einstein statistics, and the structure is frozen at every temperature. Anharmonicity, the long free paths of sound waves, any electrons' heat and a film's interfaces are left out.", "known_error": "It usually reads low, and it failed its check on films. For about 55 bulk oxide glasses at room temperature, it gave a median 0.8 of the measured value, and 0.65 to 1.1 for eight in ten. About a quarter of those were measured as diffusivities, which we multiplied by our own heat capacities. For 19 oxide and nitride films the median was 0.8 too, but that range was 0.5 to 1.6, and it predicted the changes between one laboratory's films no better than assuming none. In–Zn and In–Ga–Zn oxides read 0.45 to 0.75, and no oxide of Hf or Zr could be checked. Other temperatures are nearly unchecked, and the cold values can be much lower still, as Si₃N₄'s was at 100 K.", "numerical_tests": "In tests on three to fourteen oxide cells each, other k-points, a higher cutoff or HSE06 moved the value at 300 K by under 2%. Twice the atoms moved Al₂O₃'s by 2%, and SiO₂'s by −1 ± 8%. VASP's force constants, with our own sum, agreed within 3% in two cells.", "cautions": ["Some of these results are doubtful; see the notes after them."], "at_300_k_w_per_m_k": 0.792, "its_standard_error_over_the_cells": 0.02, "by_cell_at_300_k_w_per_m_k": {"1": 0.766, "2": 0.833, "3": 0.838, "4": 0.747, "5": 0.776, "6": 0.789}, "thermal_diffusivity_at_300_k_mm2_per_s": 0.293, "by_temperature_w_per_m_k": {"100 K": 0.476, "150 K": 0.606, "200 K": 0.693, "250 K": 0.752, "300 K": 0.792, "400 K": 0.839, "500 K": 0.864, "600 K": 0.878}, "notes_on_the_results": {"cautions": ["In cell 1, the Bragg reflections are near or over our limit for a glass, so there may be some crystalline order."]}}, "minimum_thermal_conductivity": {"method": "Cahill and Pohl's formula, for comparison, with the speeds of sound from Voigt's averages of VASP's r²SCAN+rVV10 elastic constants. For those a learned potential proposed how the ions follow a strain.", "known_error": "For about 75 oxides and nitrides, the value at 300 K was a median 1.0 times the measured one, and 0.7 to 1.6 for eight in ten. Such cells' Young's moduli average about a fifth under the measured ones, so the speeds are probably a tenth low.", "longitudinal_and_transverse_speeds_km_per_s": [5.31, 2.55], "at_300_k_w_per_m_k": 0.96, "at_high_temperature_w_per_m_k": 1.1}, "thermodynamics": {"method": "Our harmonic sums over the same r²SCAN+rVV10 modes of our DFT code, at constant volume.", "known_error": "They weren't checked against measurements. They leave out anharmonicity, expansion, the glass transition and the configurational entropy.", "heat_capacity_j_per_g_k": {"100 K": 0.225, "150 K": 0.322, "200 K": 0.395, "250 K": 0.447, "300 K": 0.483, "400 K": 0.528, "500 K": 0.552, "600 K": 0.566}, "vibrational_entropy_at_300_k_j_per_k_and_mole_of_atoms": 22.9, "zero_point_energy_mev_per_atom": 58.6}, "vibrations": {"method": "Our sums over the same harmonic r²SCAN+rVV10 modes and Allen–Feldman diffusivities of our DFT code, with the cells pooled. A participation ratio is 1 where all atoms share a mode's energy equally.", "known_error": "They weren't checked against measurements. In four cells of various glasses, VASP's wavenumbers agreed within about 5 cm⁻¹ (root mean square). So small a cell describes the lowest band poorly, and overstates a localised mode's participation ratio.", "columns": ["per cent of the modes", "their mean diffusivity in mm²/s", "per cent of the conductivity at 300 K", "their mean participation ratio at Γ", "per cent of the infrared intensity at Γ, by the Born charges of every cell"], "by_wavenumber_per_cm": {"0 to 50": [1.5, 0.984, 6.2, 0.12, 0.1], "50 to 100": [11.1, 0.425, 19.8, 0.31, 1.0], "100 to 150": [14.4, 0.398, 23.7, 0.34, 1.5], "150 to 200": [9.5, 0.368, 14.0, 0.38, 2.0], "200 to 250": [7.7, 0.268, 8.0, 0.37, 3.2], "250 to 300": [6.2, 0.147, 3.4, 0.29, 6.9], "300 to 350": [6.4, 0.152, 3.4, 0.24, 14.9], "350 to 400": [6.8, 0.181, 4.0, 0.24, 21.7], "400 to 450": [7.4, 0.211, 4.8, 0.27, 20.4], "450 to 500": [7.8, 0.213, 4.7, 0.27, 12.5], "500 to 550": [7.4, 0.201, 3.8, 0.25, 7.9], "550 to 600": [6.7, 0.178, 2.8, 0.21, 3.9], "600 to 650": [5.1, 0.114, 1.2, 0.14, 2.8], "650 to 700": [1.8, 0.04, 0.1, 0.06, 1.1], "700 to 750": [0.1, 0.008, 0.0, 0.02, 0.1]}}, "dielectric_response": {"method": "Perturbation theory in r²SCAN+rVV10 by our DFT code, on a shifted 2×2×2 mesh, with the ions' part from the harmonic modes at Γ. One soft mode can dominate that part in a cell, so these are medians over every cell.", "known_error": "These weren't themselves checked against measurements. In 356 oxide cells both constants were a median 2% above those of a method in VASP, whose static constant erred by about 25% against measured oxides. That one was 1.6 to 1.8 times too high for five of nine films with much La or Zr, and only 0.4 to 0.6 of the four highest measured constants, those of Nb₂O₅, SrTa₂O₆, LaLuO₃ and a bismuth borate.", "electronic_dielectric_constant": 4.27, "static_dielectric_constant": 12.2, "mean_born_charges_e": {"In": 3.11, "Mg": 2.03, "O": -2.07, "Zn": 2.07}}, "notes_on_the_results": {"remarks": ["2 of the 6 melts showed Bragg peaks at first, and ended amorphous only when cooled again, faster."]}, "run_times": ["r²SCAN+rVV10 relaxation, perturbation theory with a field and Allen–Feldman sums in our DFT code, 6 runs (97 to 104 atoms): 413 to 727 s each on 16 vCPUs (AMD EPYC)."]}